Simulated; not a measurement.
{"material": "amorphous Si₅₁Mg₄₂Ti₇ oxynitride with 9% N", "family": "silicate, aluminate and oxynitride glasses", "design": {"Al": 0, "Mg": 42, "Sr": 0, "La": 0, "Y": 0, "Sc": 0, "Ta": 0, "Ti": 7, "nitrogen": 9}, "nominal_atomic_percent": {"Si": 20.3, "Mg": 16.72, "Ti": 2.79, "O": 54.77, "N": 5.42}, "method": "A learned potential (a NEP fitted to r²SCAN) cooled 16 melts of about 401 atoms from 3877 K at 7 K/ps in LAMMPS. Anions were kept from pairing in the melts, and any percentage of N in the name is of the anions. The densities and neighbours are the potential's, at 300 K, over the 16 that stayed amorphous. The mean coordination counts the anions around a cation, which lie within 2.7 Å of Mg, 2.1 Å of Si and 2.55 Å of Ti, or 0.1 Å more for nitrogen. The neighbours are counted in the same way. The rest are means over small cells, which the potential quenched faster. r²SCAN in the DFT code relaxed the atoms without spin, in a cell whose volume the potential had set, and HSE06 was run on the result. A gap lies between a cell's highest filled and lowest empty levels at Γ, so tail and defect states count. The formation energy is from the elements' crystals and O₂ and N₂ molecules, with no correction. The quench is many orders of magnitude faster than any real melt's, and the glass has no hydrogen or pores, so a deposited film may be denser or lighter. This composition may crystallise, unmix or lose nitrogen when it is really melted.", "check_against_measurements": {"summary": "This method's density was compared with 56 measurements on bulk silicate, aluminate and oxynitride glasses, of which 23 were new after the potential's last refit. It was 4% low on average and 11% low at worst, in the only glass with Ta, and a change between two glasses was off by 3.7% (root mean square). Only one glass had Ti, and every one with nitrogen also had Mg, Sr, Sc, Y or La. The number density is the same quantity over the known mean mass, so it has the same errors. No deposited film was compared, and nor was any gap, formation energy or coordination number.", "properties": {"density": {"bar": "met", "least_change_taken_as_resolved": "8%"}, "number density": {"bar": "met", "least_change_taken_as_resolved": "8%"}}}, "density_g_per_cm3": {"mean": 2.711, "standard_error": 0.012}, "atoms_per_nm3": {"mean": 79.176, "standard_error": 0.344}, "mean_coordination": {"mean": 4.405, "standard_error": 0.01}, "formation_energy_ev_per_atom": {"mean": -2.759, "standard_error": 0.006}, "r2scan_gap_ev": {"mean": 2.85, "standard_error": 0.185}, "hse06_gap_ev": {"mean": 4.075, "standard_error": 0.181}, "each_glass_density_g_per_cm3": [2.705, 2.702, 2.689, 2.694, 2.8, 2.727, 2.672, 2.737, 2.615, 2.641, 2.736, 2.784, 2.715, 2.75, 2.71, 2.706], "neighbours": {"Mg": {"O": {"number": 4.498, "distance_angstrom": 2.091}, "N": {"number": 0.307, "distance_angstrom": 2.225}}, "Si": {"O": {"number": 3.449, "distance_angstrom": 1.639}, "N": {"number": 0.555, "distance_angstrom": 1.712}}, "Ti": {"O": {"number": 4.196, "distance_angstrom": 1.945}, "N": {"number": 0.726, "distance_angstrom": 1.998}}}, "small_cells": {"asked": 6, "relaxed": 6, "with_hse06": 6, "whose_relaxation_ended_early": 0, "with_crystalline_order": 0}, "run_times": ["a learned potential's quench at 7 K/ps in LAMMPS, 4 melts to a run, 4 runs (399 to 402 atoms): 4,935 to 5,025 s each on 4 vCPUs (AMD EPYC).", "a learned potential's quench of 6 small cells in LAMMPS (78 atoms): 260 s on 4 vCPUs (AMD EPYC).", "r²SCAN relaxation, 6 runs (78 to 80 atoms): 37 to 82 s each on 16 vCPUs (AMD EPYC, Intel Xeon).", "r²SCAN single point, 6 runs (78 to 80 atoms): 6 to 18 s each on 16 vCPUs (AMD EPYC, Intel Xeon).", "HSE06 single point, 6 runs (78 to 80 atoms): 12 to 21 s each on 16 vCPUs (AMD EPYC)."]}